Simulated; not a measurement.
{"formula": "MgSnN2", "space_group": "I-42d", "property": "point defect", "of": {"defect": "Li on Mg's site"}, "method": {"name": "HSE06 supercell at one k-point, with the atoms held where r²SCAN left them after a search in PBEsol, and corrected for its size", "program": "VASP 6.6.1, with our DFT code for the band gap and the permittivities, and pydefect 0.10.1 for the correction", "known_error": "Only two deep acceptors' levels were checked, which were 0.06 and 0.13 eV deeper than measured; it binds localised holes less deeply than our study in r²SCAN, by up to 2 eV in the widest gaps."}, "notes": ["Charges from +3 to −1 were calculated, in a supercell of 64 atoms whose images lie 9.7 Å apart. There, at one mean-value k-point, away from Γ, VASP relaxed 17 defect structures with PBEsol, and then, with r²SCAN, the best at each charge that the defect held. A relaxation stops, often at its first step in the second functional, once it is predicted to gain under 4 meV more in the first or 8 meV in the second, and that gain is counted. One that runs out of steps may have up to 50 meV left. The size correction (after Kumagai and Oba) uses a static permittivity of 9.3 to 10.2 by axis.", "VASP then ran HSE06 on four of the defect's structures and on the perfect cell, with the atoms held. Those are the states that were stable in r²SCAN or might become so, and the hybrid hasn't tested any other charge. The valence-band top is the perfect cell's highest level, moved by r²SCAN's step from its k-point to the true top, and the gap of 2.2 eV is HSE06's by our DFT code. These values leave out spin–orbit coupling, which hardly changes the ground state's gap.", "Only the nearest neighbours are listed, so longer bonds may be left out.", "The remaining notes are on the crystal's structure and ground state.", "The gap in r²SCAN is typically 20 to 30% too narrow, by our tests."], "caution": "Some of these results are doubtful; see the notes after them.", "values": {"host_band_gap_eV": 2.18, "stable_charges": null, "transition_levels": [{"charges": "+2/0", "above_valence_band_eV": null, "below_conduction_band_eV": null}, {"charges": "0/-1", "above_valence_band_eV": 0.77, "below_conduction_band_eV": 1.41}]}, "structure": {"cell": {"a": 4.83, "c": 9.564}, "sites": [["Mg", "4a", 0, 0, 0], ["Sn", "4b", 0, 0, 0.5], ["N", "8d", 0.254, 0.25, 0.125]], "relaxed_in": "r²SCAN", "starting_structure": "a calculated one from the Open Quantum Materials Database"}, "ground_state": {"method": "r²SCAN", "program": "our DFT code", "energy_above_hull_meV_per_atom": 21, "magnetic_order": "none"}, "notes_on_the_results": {"notes": ["The study in r²SCAN has these doubts. The closed shell at a charge of +1 came out unstable beside a stable open one, from whose structure it wasn't started. So a lower form or spin of it may have been missed, and its energy and levels aren't settled. The hybrid ran only on its structures, so a level beside a charge of +1 isn't settled here either.", "As the Fermi level rises through the gap, the defect's charge seems to go from +2 to 0, then −1. (+2/0) isn't settled, and came out 0.19 eV above the valence-band top and 1.99 eV below the conduction-band bottom. It takes more than one electron at once (negative U), and there the charge +1 lies 1.08 eV higher. (0/−1) lies 0.77 eV above the valence-band top and 1.41 eV below the conduction-band bottom.", "Counting from the valence-band top, the study from r²SCAN's energies, in the same gap, has (+2/0) unsettled at 0.11 eV; (0/−1) at 0.82 eV. That study's energy at a charge of 0 isn't plain r²SCAN's, whose self-interaction tends to spread a carrier. The trapped hole's energy is taken from its orbital, as calculated in the same structure without that carrier. Not all of that study's levels are settled.", "At a charge of −1, it has 4 N at 2.09 to 2.13 Å, where Mg had 4 N at 2.10 Å. At a charge of 0, with one unpaired electron and 68% of the atoms' spin on one N, it has 3 N at 2.05 Å, where Mg had 4 N at 2.10 Å (of which 1 N is now 2.49 Å away). At a charge of +2, with one unpaired electron and 83% of the atoms' spin on two N, it has 4 N at 1.95 to 2.11 Å, where Mg had 4 N at 2.10 Å, and lies 0.4 Å off the site, and 2 N atoms have moved 1.0 to 1.1 Å off their sites, and two N have formed a bond of 1.37 Å.", "At a charge of +2, HSE06 leaves a force of 1.0 eV/Å, net of any in the perfect cell, on an atom, so that state might gain up to some tenths of an eV by relaxing. With self-interaction taken out, the study in r²SCAN traps a hole 0.82 eV from the valence-band top, at a charge of 0. Methods can differ by half an eV or more on such a carrier, even on one structure.", "That near the valence-band top, and at so high a charge, (+2/0) may not lie in the gap at all, given the error of the correction for the cell's size.", "The remaining notes are on the crystal's structure and ground state.", "The crystal lies 21 meV per atom above another structure of this formula, one from the Materials Project in space group Pna2_1."]}, "run_times": {"this_property": ["Our DFT code, HSE06 single point (8 atoms, 147 k-points): 7.6 min on 16 vCPUs (AMD EPYC).", "Our DFT code, r²SCAN single point with band energies (8 atoms, 6×6×6 k-mesh, bands at 4 k-points): 8 s on 4 vCPUs (AMD EPYC).", "Our DFT code, r²SCAN DFPT Γ-point phonons, permittivity and Born charges with their ground state (8 atoms, 200 k-points, further k-points of its own for the field's response): 28 s on 16 vCPUs (AMD EPYC).", "pydefect, finite-size charge corrections, 25 runs: 1 to 3 s each on 4 vCPUs, summing to 52 s.", "Its runs, timed or not, include those on the perfect crystal, and the semilocal search for the defect's structures."]}}